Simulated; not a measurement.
{"formula": "Ba4Mg3Zn", "space_group": "Pmm2", "property": "relaxed structure and formation energy", "method": {"name": "r²SCAN", "program": "dft", "known_error": "On alloys and other crystals with few anions or none in our tests, it missed measured formation enthalpies by 0.05 eV per atom and volumes by 1.5% on average. Its competing phases and elements may have used any of our builds. Put on one zero, their energies agreed within 0.13 meV per atom in nine of ten, but about one magnetic run in fifty ended in another state."}, "notes": ["A learned potential took the relaxation's first steps, and DFT finished it. No distortion of lower symmetry was looked for, except any that an order of spins or orbitals brings, so the crystal may be unstable against one.", "The hull is built from a list of measured and predicted phases of these elements, in the same method. Most of those were relaxed by a learned potential and then loosely by DFT, which in a few left the potential's cell as it was.", "The states at the Fermi level are averaged over about 0.1 eV.", "A label such as Ba1 counts that element's sites, in the structure's order.", "The formation energy is relative to bcc Ba, hcp Mg and hcp Zn.", "r²SCAN can give a metal moments that are too large, or that the real one lacks, and can choose the wrong order."], "caution": "Some of these results are doubtful; see the notes after them.", "values": {"formation_energy_eV_per_atom": -0.031, "energy_above_hull_meV_per_atom": 79, "cohesive_energy_eV_per_atom": 1.88, "band_gap_eV": 0.0, "states_at_fermi_level_per_eV_per_atom": 0.87, "unenhanced_sommerfeld_coefficient_mJ_per_K2_per_mol_of_atoms": 2.05, "density_g_per_cm3": 3.31, "volume_Å3_per_atom": 43.09, "magnetic_order": "ferromagnetic", "kind_of_order_is_decided_in_this_method": false, "net_moment_μB_per_formula_unit": 0.73, "dimensions_of_bonding": 3, "is_polar": true, "nearest_neighbours_Å": {"Mg–Zn": 3.01, "Mg–Mg": 3.1, "Ba–Zn": 3.45, "Ba–Mg": 3.55}, "neighbours": {"Ba1": "3 Mg (2 at 3.55 and 1 at 3.80 Å), 4 Zn at 3.82 Å and 6 Ba at 4.45 Å", "Ba2": "2 Zn at 3.45 Å, 5 Mg (4 at 3.78 and 1 at 4.08 Å) and 6 Ba (2 at 4.45 and 4 at 4.66 Å)", "Ba3": "7 Mg (2 at 3.71, 4 at 3.83 and 1 at 3.92 Å) and 4 Ba at 4.66 Å", "Ba4": "1 Zn at 3.70 Å, 6 Mg (2 at 3.76 and 4 at 3.85 Å) and 4 Ba at 4.45 Å", "Mg1 and Mg2": "2 Mg at 3.10 Å (119° apart) and 7 Ba at 3.71 to 4.08 Å", "Mg3": "2 Zn at 3.01 Å (125° apart) and 7 Ba (2 at 3.55, 4 at 3.78 and 1 at 3.92 Å)", "Zn": "2 Mg at 3.01 Å (125° apart) and 7 Ba (2 at 3.45, 1 at 3.70 and 4 at 3.82 Å)"}, "lowest_mixture_of_other_formulas": [{"formula": "BaMg2", "space_group": "P6_3/mmc", "share_of_atoms": 0.562, "formation_energy_eV_per_atom": -0.097, "structure_is_from": "the Materials Project"}, {"formula": "Ba2Zn", "space_group": "I4/mmm", "share_of_atoms": 0.375, "formation_energy_eV_per_atom": -0.149, "structure_is_from": "the Materials Project"}, {"formula": "Ba", "share_of_atoms": 0.062}], "energy_above_that_mixture_meV_per_atom": 79}, "structure": {"cell": {"a": 4.96, "b": 5.339, "c": 13.018}, "sites": [["Ba", "1a", 0, 0, 0], ["Ba", "1b", 0, 0.5, 0.273], ["Ba", "1c", 0.5, 0, 0.4957], ["Ba", "1d", 0.5, 0.5, 0.8041], ["Mg", "1a", 0, 0, 0.7077], ["Mg", "1b", 0, 0.5, 0.5867], ["Mg", "1c", 0.5, 0, 0.1948], ["Zn", "1d", 0.5, 0.5, 0.0885]], "relaxed_in": "r²SCAN", "before_relaxation": {"source": "a calculated one from the Alexandria database", "space_group": "Pmm2", "cell": {"a": 4.627, "b": 5.477, "c": 13.233}, "sites": [["Ba", "1a", 0, 0, 0], ["Ba", "1b", 0, 0.5, 0.2761], ["Ba", "1c", 0.5, 0, 0.4893], ["Ba", "1d", 0.5, 0.5, 0.8039], ["Mg", "1a", 0, 0, 0.7081], ["Mg", "1b", 0, 0.5, 0.582], ["Mg", "1c", 0.5, 0, 0.2018], ["Zn", "1d", 0.5, 0.5, 0.0821]]}}, "notes_on_the_results": {"notes": ["Another structure of this formula, one from Alexandria in space group P4/mmm, lies 41 meV per atom below the crystal. That structure has a formation energy of −0.072 eV per atom and 39.9 Å³ per atom, and is listed with 8 atoms in its primitive cell. On its own mesh of k-points, that structure's gap is zero in r²SCAN.", "The magnetic order is undecided, since a rougher run with opposed spins, which are slight within the atomic spheres, ended near or below parallel spins and wasn't followed up."]}, "run_times": {"relaxation_and_ground_state": ["The learned potential PET-MAD, first guess at the structure, which DFT may not use (8 atoms): 18 s on 4 vCPUs (Intel Xeon).", "r²SCAN single point, 8 runs (8 atoms): from 22 s (100 k-points, light settings) to 2.1 min (100 k-points, spin-polarised, light settings) on 4 vCPUs (Intel Xeon), summing to 11 min.", "r²SCAN single point, 4 runs (16 atoms, spin-polarised, light settings): from 40 s to 72 s (both of those: 60 k-points) on 16 vCPUs (Intel Xeon), summing to 3.7 min.", "r²SCAN relaxation, 4 runs (8 atoms): from 37 s (120 k-points, 7 steps) to 3.3 min (240 k-points, spin-polarised, 6 steps) on 16 vCPUs (Intel Xeon), summing to 6.1 min.", "r²SCAN single point with band energies (8 atoms, 240 k-points, bands at 144 k-points, spin-polarised): 88 s on 16 vCPUs (Intel Xeon).", "Together these used 3.8 vCPU-hours."]}}